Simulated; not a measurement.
{"title": "H• breaking the Si–Ge dimer bond of (*GeH)(*Si)₂SiH, from the Si side, on Si₀.₅Ge₀.₅(100)-(2×1), with one H on each dimer atom, at site 6", "sort": "a radical's attack on a dimer bond", "process": "chemical etching, by neutral molecules or atoms in a vacuum, with no ions, light or solvent", "equation": "(*GeH)(*Si)₂SiH + H(g) → (*Si)₂SiH₂ + *GeH•", "notation": "A star marks an atom that is bound to the rest of the solid, a dot a dangling bond, and (g) one molecule or atom in the gas.", "surface": "Si₀.₅Ge₀.₅(100)-(2×1), with one H on each dimer atom.", "molecules": ["H, hydrogen atom"], "series": [{"series": "A radical breaks one of a surface atom's bonds (the etchant: H; the surface: Si₀.₅Ge₀.₅(100)-(2×1), with one H on each dimer atom; the site: 6; the atom's end groups: H; the atom's bonds to the solid: 3; the atom that the radical attacks: the reacting one; the kind of bond: one to the solid)", "what_changes": "the bond", "here": "to *GeH (a dimer bond)"}, {"series": "A radical breaks one of a surface atom's bonds (the etchant: H; the atom's end groups: H; the atom's bonds to the solid: 3; the atom that the radical attacks: the reacting one; the kind of bond: one to the solid)", "what_changes": "the surface and its site, and where an atom has unlike bonds the one that breaks", "here": "Si₀.₅Ge₀.₅(100)-(2×1), with one H on each dimer atom; site 6; (*GeH)(*Si)₂SiH; bond to *GeH (a dimer bond)"}, {"series": "A radical breaks one of a surface atom's bonds (the etchant: H; the surface: Si₀.₅Ge₀.₅(100)-(2×1), with one H on each dimer atom; the site: 6; the atom's end groups at first: H; the atom that the radical attacks: the reacting one; the kind of bond: one to the solid; the earlier steps' gas: H₂)", "what_changes": "the number of earlier steps on that atom, and where an atom has unlike bonds the one that breaks", "here": "0, (*GeH)(*Si)₂SiH, bond to *GeH (a dimer bond)"}], "method": {"slab": "The slab was cut from the bulk crystal, with 7 atomic layers and an H-capped back. The lowest 2 layers and their H are held. For this record DFT relaxed all but the 32 held atoms of the slab's 80 (Ge₂₈Si₂₈H₂₄), in a periodic cell of 11.07 by 11.07 Å at 90° (1.22 nm²) that is 25 Å high. The cell's sides and the held atoms' places were set beforehand, with our DFT code, another plane-wave PAW code.", "dft": "Plane-wave PAW DFT in VASP 6.6.1, with a cutoff of 500 eV, a 2×2 mesh of k-points shifted from Γ by 0.5 and 0.5 of a step, Gaussian smearing of 0.01 eV and a dipole correction. Each gas is one molecule in a box, at the same cutoff. The PAW datasets are VASP's Ge_GW, Ge_d, H_GW and Si, whose projectors are applied in real space on slabs. Of an element's two, the one with the d shell as valence is for its atoms in the bonds that the search named, those that leave, those bound to N, O or F before the step, and a gas's. Structures were converged on r²SCAN+rVV10's own forces, to 0.03 eV/Å unless a doubt says otherwise, by our optimiser, in which a learned potential only chooses the next point. Each energy is then a single point from a fresh start, with its total moment held at a whole number. Where a closed shell on a slab had orbitals that polarise easily, or a narrow gap, a start with opposed moments was tried too, and a triplet if that won, if the gap was narrow or, in r²SCAN+rVV10, if one atom had filled and empty levels close together. A molecule with a small gap was tried at other total moments. Other methods began from r²SCAN+rVV10's moments, and on a slab kept an open shell's total. The lowest state is given, and that search can miss a lower one. The values in HSE06-D3(BJ), rev-vdW-DF2 and RPBE are such single points on r²SCAN+rVV10's structures, and not those methods' own minima or saddles. RPBE has no dispersion term, so can put a state that dispersion binds, as it does a large adsorbed molecule, far too high. Short launches in RPBE start each run, seed its spins, and print the charges of r²SCAN+rVV10's orbitals, which they then hold still. Their energies and forces, of which VASP can warn, aren't used. HSE06's exact exchange is on VASP's coarser grid (PRECFOCK = Fast), which by an estimate puts about 1% of such cases off by 0.02 to 0.05 eV, or over 10% of a small value.", "search": "Paths were searched with the potential PET-MAD (PET-MAD-S 1.6, learned from r²SCAN without spin), with D3(BJ) added. From 1 choice of reacting atoms it relaxed 80 poses with the bonds half made, tried to climb from 2 of them to saddles, and drove the bonds from 26 other starts, and found 7 paths, repeats included. The lowest paths, if any, were then tried in DFT. A lower path, or another reaction altogether, may exist. Any barrier between the gas and the path's start wasn't searched for in DFT. Beside those counts, a second search from 24 new starts, with another learned potential, offered DFT no further path. Paths that begin after some other reaction were refused. That was so for 3 of the first search's tries, so another reaction may come first. The lowest product was also sought by a second search, from new starts. Products with no other broken bond were also sought from every side of the bond. The searches for paths gave DFT none of this step. In a further try DFT led the etchant to the bond along 5 open lines, which PET-MAD had helped to choose. On a line, one of the etchant's atoms was held near points 0.2 Å apart while the rest relaxed roughly, and was then let go. Saddles were sought freely from the humps of any line that ended as asked. Of 5 starts, 3 gave the step's new bonds with no other change, and 2 took the etchant to another atom or bond. The path that is given came from that try.", "clusters": "A value “on a cluster” is the slab's in HSE06-D3(BJ), plus the named method's less HSE06-D3(BJ)'s on H15Ge3Si6, which is cut from each structure around the reacting atoms, with H on its 12 cut bonds. A gas is its own cluster. Those runs are PySCF's, all-electron and scalar-relativistic (X2C), with density fitting and no counterpoise correction. The functionals are in x2c-TZVPPall with added diffuse functions, and the VV10 and rVV10 terms are evaluated on densities that were converged without them. Whatever the cluster leaves out, such as most of a molecule's binding by dispersion, stays the hybrid's. As a test of the cut, the change from r²SCAN+rVV10 to HSE06-D3(BJ) in the reaction energy differs by 0.01 eV between cluster and slab, or 1% of that value. In six steps of deposition, ωB97M-V's values on a cluster lay a mean 0.07 eV (6%) from its values on the whole slab in our DFT code, mostly binding more, and 0.19 eV (25%) for one adsorption.", "zero_point_terms": "They are harmonic, from the vibrations of 9 atoms at and around the reacting bonds, with all the others held. DFT's are from central differences of 0.03 Å, which soften the turning of an X–H, so that a free H₂'s or HF's reads up to about 200i cm⁻¹. "}, "known_errors": ["For five abstractions of H from silanes and germane by H or Br atoms in the gas, whose measured activation energies are 0.03 to 0.22 eV, r²SCAN+rVV10 and HSE06-D3(BJ) gave no barrier, and CCSD(T) on r²SCAN+rVV10's paths was 67% too low, so all missed our mark. The highest step of one atom's removal didn't predict the measured activation energies of eight whole etches of Si and SiO₂, and missed our mark. Three of those, all by halogens or their atoms, had a stage for which no path to a stable product was found, and the other five were off by 0.8 eV on average (about 80%). These checks, and any counts of repeated searches, are from calculations in our DFT code, another code. The quickest 26 of 28 steps that were searched afresh in both codes had the same sort of outcome, though in one a search found only a part of the path. Their r²SCAN+rVV10 barriers and other energies differed by a mean 0.018 eV (under 2%), and by at most 0.05 eV but for two reaction energies (0.13 and 0.28 eV), whose searches probably found different products. The other 2 weren't compared.", "In a random 44 steps with a whole barrier, a harder search from another seed moved that by a mean 0.04 eV (3%), and lowered no highest saddle by over 0.05 eV, but in two it found only a barrier 0.3 or 0.5 eV (5 or 48%) higher. Of eight with a partial or stray path, it lowered one by 1.05 eV (75% of those barriers' mean). Of 11 with no barrier, it gave a saddle in one. ", "Energies are electronic ones, extrapolated to no smearing, with no zero-point, thermal or entropy terms and no spin–orbit coupling. They hold for this slab and coverage, and the slab's size wasn't varied for this case."], "doubts": ["Semilocal DFT spreads an unpaired electron too widely, which usually lowers a radical's barriers, and can remove them.", "The alloy is one random arrangement, with each layer half Ge and every dimer Si–Ge, whereas Ge gathers at a real face."], "reacting_bonds": {"mechanism_searched": "The radical binds to the reacting Si atom, and the bond parts. An attack on the bond's other atom is another step.", "site_and_mechanism": "directly", "bonds_to_form": ["Si55–H81"], "bonds_to_break": ["Si55–Ge54"]}, "outcome": "No barrier was found along this path. DFT followed it to the reacted state. It starts 0.07 eV below the reactants apart, with the gas's nearest atom 2.7 Å from one of the surface's. The etchant was led in along one line, and was let go 2.0 Å from the atom at which it was aimed. From any point to a later one the energy rose by no more than 0.01 eV. A free etchant may well be drawn to another atom first.", "values": [{"quantity": "barrier from the path's start to its end", "definition": "No saddle was found, in r²SCAN+rVV10. The other methods didn't test that.", "eV": {"r²SCAN+rVV10": 0.0}}, {"quantity": "reaction energy", "definition": "The energy of the path's end less that of the reactants apart. It's negative where the step releases energy. The product is the minimum in which this path ends, and may not be the lowest.", "eV": {"r²SCAN+rVV10": -1.49, "HSE06-D3(BJ)": -1.42, "rev-vdW-DF2": -1.56, "RPBE": -1.32, "ωB97M-V on a cluster": -1.54}, "agreement": "The slab's 3 methods with dispersion agree on the sign, and span 0.14 eV, or 9% of r²SCAN+rVV10's value. RPBE, without dispersion, has the same sign as r²SCAN+rVV10.", "zero_point_term_to_add_eV": {"r²SCAN+rVV10": 0.17}}], "notes": ["A separate search over sites and conformers found no product of this equation alone that lies more than 0.05 eV below this path's."], "states": {"about": "All of these are r²SCAN+rVV10's, unless a key names another method. An atom's number is its place in the cell, and a bonded neighbour is any atom within about 1.3 times the sum of the covalent radii, which at a saddle can be a mere contact. Energies count from the surface before the step, with any arriving gas far away. Stiff vibrations are the harmonic ones above 1300 cm⁻¹, of the atoms around the reacting bonds alone. An atom's moment is that within its Voronoi cell. A slab's gap and edges are those of the whole thin slab at its k-points, surface states and underside included, so they aren't the material's own. Those points omit Γ, so they can overstate even the slab's gap, and serve only to compare states. The dipole is the whole cell's, and is positive where its positive end is on top. Bader's charges are left out where their basins were doubtful, and on a slab with covalent bonds between like atoms, where their signs can mislead. Hirshfeld's are on another scale, and are usually several times smaller. ", "in_order": [{"state": "the surface before the step", "is": "a minimum", "lengths_Å": {"Si55–Ge54": 2.46}, "stiff_vibrations_per_cm": [2058, 2155], "bonded_neighbours_Å": {"Ge54": "H78 1.54, Si43 2.40, Si55 2.46, Ge46 2.44", "Si55": "H79 1.49, Si47 2.35, Si48 2.36, Ge54 2.46"}, "hirshfeld_charges_e": {"Ge54": 0.06, "Si55": 0.07}, "gap_eV": {"r²SCAN+rVV10": 1.68, "HSE06-D3(BJ)": 2.07}, "band_edges_from_the_vacuum_eV": {"r²SCAN+rVV10": {"highest_filled": -5.06, "lowest_empty": -3.38}, "HSE06-D3(BJ)": {"highest_filled": -5.26, "lowest_empty": -3.19}}, "dipole_e_Å": 0.01}, {"state": "the arriving gas", "is": "an atom of H", "bonded_neighbours_Å": {"H81": "none"}, "hirshfeld_charges_e": {"H81": 0.0}, "moments_muB": {"molecule": 1.0, "H81": 1.0}}, {"state": "the path's start", "is": "no minimum, but the outer end of the line along which the etchant was led", "energy_eV": -0.07, "lengths_Å": {"Si55–H81": 3.77, "Si55–Ge54": 2.46}}, {"state": "the path's end", "is": "a minimum", "energy_eV": -1.49, "lengths_Å": {"Si55–H81": 1.49, "Si55–Ge54": 4.0}, "stiff_vibrations_per_cm": [1997, 2147, 2163], "bonded_neighbours_Å": {"Ge54": "H78 1.55, Si43 2.38, Ge46 2.42", "Si55": "H79 1.49, H81 1.49, Si47 2.35, Si48 2.35", "H81": "Si55 1.49"}, "hirshfeld_charges_e": {"Ge54": 0.07, "Si55": 0.12, "H81": -0.07}, "moments_muB": {"cell": 1.0, "Ge54": 0.57}, "gap_eV": {"r²SCAN+rVV10": 1.11, "HSE06-D3(BJ)": 1.48}, "dipole_e_Å": 0.0}]}, "structures": {"about": "Positions in Å of the reacting groups and the atoms that hold them, with the vacuum along +z. The minima and saddles are r²SCAN+rVV10's. The slab is periodic in its plane, so two bonded atoms may be printed a cell apart.", "the path's start": "Si43 4.09 9.78 13.84; Ge46 1.29 6.98 13.94; Si47 -1.29 9.61 13.93; Si48 1.46 12.35 13.82; Ge54 2.27 8.88 15.13; Si55 0.51 10.59 15.06; H78 2.67 8.54 16.57; H79 0.21 11.01 16.46; H81 -2.20 11.38 17.55", "the path's end": "Si43 4.13 9.75 13.85; Ge46 1.31 6.94 13.95; Si47 -1.33 9.64 13.93; Si48 1.42 12.39 13.83; Ge54 2.83 8.32 15.24; Si55 -0.02 11.12 15.19; H78 3.78 7.42 16.07; H79 0.77 10.40 16.24; H81 -0.94 12.07 15.88"}, "run_times": ["search for the step's paths with the learned potential PET-MAD and D3(BJ), 2 runs (81 atoms): 1,464 to 3,784 s each on 16 vCPUs (AMD EPYC).", "starts for a second search with the learned potential PET-MAD and D3(BJ), 2 runs (81 atoms): 90 to 123 s each on 8 vCPUs (AMD EPYC, Intel Xeon).", "searches for saddles and their ends with a learned potential, and not DFT, 2 runs (81 atoms): 10 to 32 s each on one shared H100.", "search for the lowest product with the learned potential PET-MAD and D3(BJ), 2 runs (81 atoms): 170 to 178 s each on 16 vCPUs (AMD EPYC).", "search for open lines to the bond with the learned potential PET-MAD and D3(BJ) (81 atoms): 191 s on 16 vCPUs (AMD EPYC).", "first guesses at the step's saddles with the learned potential PET-MAD and D3(BJ) (81 atoms): 167 s on 16 vCPUs (AMD EPYC).", "relaxations with a learned potential, and not DFT (81 atoms): 24 s on one shared H100.", "checks of the proposed structures with the learned potential PET-MAD and D3(BJ) (81 atoms): 18 s on 8 vCPUs (AMD EPYC).", "search for an intact product with the learned potential PET-MAD and D3(BJ) (81 atoms): 585 s on 16 vCPUs (AMD EPYC).", "single points of a molecule or a capped cluster in HSE06-D3(BJ), ωB97M-V, r²SCAN+rVV10, in a triple-zeta basis, in PySCF, 2 runs (23 to 24 atoms): 232 to 525 s each on 16 vCPUs (AMD EPYC).", "single points of a molecule or a capped cluster in HSE06-D3(BJ), ωB97M-V, r²SCAN+rVV10, in a triple-zeta basis, in PySCF (1 atoms): 7 s on 8 vCPUs (Intel Xeon)."]}